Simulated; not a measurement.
{"formula": "Ti7WN8", "space_group": "Fm-3m", "property": "vacancy", "of": {"defect": "N vacancy", "charge": 0}, "method": {"name": "r²SCAN supercell, relaxed in a fixed cell", "program": "dft", "known_error": "In 25 pure metals the vacancy's energy was 0.3 eV from the measured one on average and up to 1.1 eV off; no alloy or metallic compound was checked, and of magnetic compounds only two oxides, whose O vacancies were 0.3 and 0.9 eV too high."}, "notes": ["An element's sites are numbered in the order in which the structure lists them.", "The values leave out spin–orbit coupling."], "values": {"formation_energy_with_its_atom_put_in_its_element_eV": null, "element_as": null, "change_of_net_moment_muB": null}, "structure": {"cell": {"a": 8.484}, "sites": [["Ti", "4a", 0, 0, 0], ["Ti", "24d", 0, 0.25, 0.25], ["W", "4b", 0.5, 0.5, 0.5], ["N", "8c", 0.25, 0.25, 0.25], ["N", "24e", 0.247, 0, 0]], "relaxed_in": "r²SCAN", "starting_structure": "an ordered model of a disordered alloy, made by putting other elements into a structure from the Materials Project or the Crystallography Open Database and relaxing it with the learned potential PET-OMat"}, "ground_state": {"method": "r²SCAN", "program": "dft", "energy_above_hull_meV_per_atom": 53, "magnetic_order": "none"}, "notes_on_the_results": {"notes": ["Its energy isn't settled. The crystal itself has a lower form, into which the defect lets it relax. With the atom put back, the supercell of 96 atoms relaxes to 3 meV per atom under the crystal, or 0.29 eV in all. There W has moved furthest, by 0.12 Å, and to within 0.1 Å the space group is C2/m. In a metal, so small a gain may come from the sampling of k-points. In a supercell of 96 atoms that repeats every 10.4 Å, the calculation gave 2.55 eV for the vacancy on N2, against N₂ molecules. The vacancy is set against the supercell relaxed without it, which lies 0.29 eV under the undistorted crystal. A lone vacancy's energy in this crystal may be very different, so nothing here counts as a value. A learned potential (PET-OMat) gave DFT its first guess."]}, "run_times": {"this_property": ["The learned potential PET-OMat, relaxations of a supercell with a vacancy (95 atoms, 2 defect positions): 50 s on 16 vCPUs (AMD EPYC).", "r²SCAN relaxation in a fixed cell, 3 runs (3×3×3 k-mesh): from 2.1 min (96 atoms, 6 steps) to 3.5 min (95 atoms, 10 steps) on 16 vCPUs (AMD EPYC), summing to 8.8 min.", "r²SCAN single point, 8 runs: from 63 s (95 atoms, 3×3×3 k-mesh) to 6.2 min (96 atoms, 180 k-points) on 16 vCPUs (AMD EPYC), summing to 24 min.", "r²SCAN single point, 2 runs (16 atoms): 10 s (162 k-points) and 66 s (1,080 k-points) on 4 vCPUs (AMD EPYC).", "Together these used 9.1 vCPU-hours.", "Its runs, timed or not, include those on the perfect crystal, but not any shared ones behind its element's energy."]}}